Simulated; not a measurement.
{"formula": "SrRu2GeP", "space_group": "I4mm", "property": "Bader charges", "method": {"name": "r²SCAN, with Bader's analysis of the density", "program": "our DFT code", "known_error": "In our tests on over 100 crystals, our DFT code's and VASP's mean charges of an element differed by 0.01 e in the median, and by about 0.3 e at most, in perchlorates, where our DFT code's match a calculation with all the electrons."}, "notes": ["A Bader charge is not an oxidation state: in a salt it's usually smaller, and in an alloy it also counts how the atoms share the space.", "Our own script averages the atoms' charges, and gives any maximum of the density on a bond between two like atoms of a non-metal or metalloid to those atoms.", "Electrons between the atoms, as in an electride, count as an atom's unless the density has a maximum there."], "values": {"mean_charges_e": {"Sr": 1.4, "Ru": -0.35, "Ge": -0.16, "P": -0.55}, "mean_basin_volumes_Å3": {"Sr": 17.8, "Ru": 18.4, "Ge": 19.1, "P": 18.4}}, "structure": {"cell": {"a": 4.168, "c": 10.617}, "sites": [["Sr", "2a", 0, 0, 0], ["Ru", "4b", 0, 0.5, 0.2417], ["Ge", "2a", 0, 0, 0.36], ["P", "2a", 0, 0, 0.6475]], "relaxed_in": "r²SCAN", "starting_structure": "a calculated one from the Open Quantum Materials Database"}, "ground_state": {"method": "r²SCAN", "program": "our DFT code", "energy_above_hull_meV_per_atom": 0, "magnetic_order": "none"}, "run_times": {"this_property": ["Our DFT code, r²SCAN single point with Bader charges (5 atoms, 972 k-points): 20 s on 4 vCPUs (AMD EPYC)."]}}